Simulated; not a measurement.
{"formula": "Li3Mn2CrO6", "space_group": "C2/m", "property": "refractive index and optical absorption", "method": {"name": "r²SCAN+U by independent particles, moved to HSE06's gap, without excitons, local fields, phonons or spin–orbit coupling", "program": "dft", "known_error": "We have no test on magnets, and in our tests on 54 other crystals with direct gaps over 1.2 eV, it missed the refractive index measured below the gap by 3% on average."}, "notes": ["The onsets share the error of HSE06's gap. In our tests on 44 magnetic insulators of 3d metals, HSE06 missed the measured gap, mostly an edge of absorption, by 0.7 eV on average, and was usually too wide.", "The remaining notes are on the crystal's structure and ground state.", "In our tests on oxides, the gap in r²SCAN with a U missed measured ones by 0.5 eV on average, and was about as often too wide as too narrow.", "r²SCAN+U can choose the wrong magnetic order, or give one to a crystal that really has none."], "caution": "Some of these results are doubtful; see the notes after them.", "structure": {"cell": {"a": 12.454, "b": 3.001, "c": 5.956, "beta": 104.59}, "sites": [["Li", "2a", 0, 0, 0], ["Li", "4i", 0.3302, 0, 0.6602], ["Mn", "4i", 0.3305, 0, 0.1726], ["Cr", "2c", 0, 0, 0.5], ["O", "4i", 0.1625, 0, 0.5856], ["O", "4i", 0.1739, 0, 0.0781], ["O", "4i", 0.4904, 0, 0.2663]], "relaxed_in": "r²SCAN+U (U = 1.7 eV on Mn and 1 eV on Cr)", "starting_structure": "a calculated one from the Materials Project"}, "values": {"refractive_index_at_long_wavelengths": 2.07, "electronic_permittivity": 4.28, "refractive_index_at_589_nm": 2.14, "refractive_index_at_589_nm_by_polarisation": {"at 20° from c": 1.98, "along b": 2.11, "at 35° from a": 2.33}, "birefringence_at_long_wavelengths": 0.295, "birefringence_at_589_nm": 0.351, "abbe_number": null, "onset_of_direct_absorption_at_1_per_μm_eV": 2.59, "onset_above_band_gap_eV": 0.26, "onset_of_direct_absorption_at_10_per_μm_eV": 4.66, "direct_absorption_at_589_nm_per_μm": 0, "efficiency_of_an_ideal_solar_cell_0.5_μm_thick_by_direct_absorption_percent": 7.9}, "ground_state": {"method": "r²SCAN+U", "program": "dft", "energy_above_hull_meV_per_atom": 43, "magnetic_order": "antiferromagnetic"}, "notes_on_the_results": {"notes": ["Every transition is moved up by 1.41 eV, which makes the least direct gap 2.34 eV, as in HSE06. That is also its band gap, to within 0.02 eV.", "The transition across r²SCAN+U's least direct gap is forbidden or nearly so: its Kane energy 2|p|²/m is under 0.01 eV. The first transition at that point whose mean Kane energy is 1 eV or more lies 2.70 eV higher.", "Some polarisation reaches 1 per μm at 2.54 eV, and at 3.15 eV all of them do, a spread of 0.61 eV. The first polarisation lies along b and the last at 22° from c, 90° apart. In between, the strongest absorption falls back to 0.89 per μm, at 2.79 eV.", "Up to 9 eV, the mean ε₂, smoothed by 0.1 eV, has peaks of 0.82 at 3.3 eV, 3.8 at 5.2 eV, 4.0 at 6.4 eV and 5.6 at 8.1 eV.", "The mean index rises by 0.0889 from 656 to 486 nm, for an Abbe number of 12.9, which doesn't count, since the crystal absorbs at or near those wavelengths.", "Sunlight (AM1.5G) offers 8.4 mA/cm² above the band gap of 2.33 eV, of which a film 500 nm thick on a mirror, with no reflection at its front, absorbs 4.2. With only the radiative loss of a perfect absorber with that gap, a film's efficiency would be 7.9%. That is as uncertain as the absorption near the edge.", "The shift exceeds the gap that it corrects, so the strength of the absorption near the edge is uncertain. Where that absorption is strong, the index is uncertain too, even at long wavelengths. In a magnet one shift for all transitions is crude, and those within an ion's own shell, which colour many such crystals, are missing."]}, "run_times": {"this_property": ["HSE06 single point with band energies (24 atoms, 40 k-points, bands at 6 k-points, spin-polarised): 2.0 min on 16 vCPUs (Intel Xeon).", "r²SCAN+U single point with independent-particle optics (24 atoms, 192 k-points, 96-point k-mesh for the optics, 175 bands, k·p interpolation between the k-points, spin-polarised): 3.4 min on 16 vCPUs (Intel Xeon).", "r²SCAN+U single point with independent-particle optics (24 atoms, 192 k-points, 1 k-point for the optics, 59 empty bands, spin-polarised): 43 s on 16 vCPUs (Intel Xeon).", "Together these used 98 vCPU-minutes."]}}